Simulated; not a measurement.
{"formula": "Mg2RhIn2", "space_group": "Ibam", "property": "Bader charges", "method": {"name": "r²SCAN, with Bader's analysis of the density", "program": "our DFT code", "known_error": "In our tests on over 100 crystals, our DFT code's and VASP's mean charges of an element differed by 0.01 e in the median, and by about 0.3 e at most, in perchlorates, where our DFT code's match a calculation with all the electrons."}, "notes": ["A Bader charge is not an oxidation state: in a salt it's usually smaller, and in an alloy it also counts how the atoms share the space.", "Our own script averages the atoms' charges, and gives any maximum of the density on a bond between two like atoms of a non-metal or metalloid to those atoms.", "Electrons between the atoms, as in an electride, count as an atom's unless the density has a maximum there."], "structure": {"cell": {"a": 6.17, "b": 12.065, "c": 5.782}, "sites": [["Mg", "8j", 0.1751, 0.1654, 0], ["Rh", "4a", 0, 0, 0.25], ["In", "8j", 0.1741, 0.4105, 0]], "relaxed_in": "r²SCAN", "starting_structure": "a calculated one from the Alexandria database"}, "values": {"mean_charges_e": {"Mg": 1.47, "Rh": -1.7, "In": -0.61}, "mean_basin_volumes_Å3": {"Mg": 8.3, "Rh": 26.4, "In": 32.3}}, "ground_state": {"method": "r²SCAN", "program": "our DFT code", "energy_above_hull_meV_per_atom": 95, "magnetic_order": "none"}, "run_times": {"this_property": ["Our DFT code, r²SCAN single point with Bader charges (10 atoms, 432 k-points): 31 s on 4 vCPUs (AMD EPYC)."]}}